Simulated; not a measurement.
{"material": "amorphous SiO₂/largely crystalline HfO₂ with an oxide layer of 75% Sr and 25% Ba", "family": "dipole layers between amorphous silica and largely crystalline hafnia", "design": {"dopant": "Ba", "codopant": "Sr", "share": 75}, "added_cations_1e14_per_cm2": {"Ba": 1.81, "Sr": 5.44}, "method": "Learned potentials made this structure. NEP89 quenched the two films, and PET-MAD relaxed them, and then, with every mass set to 25 u, melted the middle of the stack at 5000 K, held it at 3200 K for 4.5 ps, cooled it to 1400 K in 9 ps and then to 100 K, and relaxed it. r²SCAN at 500 eV (PAW, Γ point, dipole correction) then relaxed it for up to 12 steps, towards 0.12 eV/Å. Atoms tagged 0 stayed where the potentials put them, and those tagged 2 moved as one body. The undoped stacks' and crystalline oxides' values were calculated beforehand in the DFT code, with the same PAW files. A threshold shift is the vacuum step of a blank, which is the same stack with a layer of HfO₂, less this stack's.", "check_against_measurements": "This method missed its check: for six elements, differences between mean shifts were 0.32 V off, where 0.25 was allowed and predicting no change gives 0.44. That supports a large change's direction, and not its size. The other quantities are unchecked. No measured shift was compared for Ba. Measured with Sr alone, in other stacks: the most negative of five caps of unknown dose (Kirsch et al., Applied Physics Letters, 2008), whose shifts were 0.25 to 0.6 V in size (Sivasubramani et al., VLSI Symposium 2007).", "limits": "There is no silicon channel, gate metal or fixed charge, and the layer was put at the interface by hand. The potentials have no explicit long-range electrostatics. PET-MAD's energies favour large dipoles more than r²SCAN's do, so it probably exaggerates differences between layers. The slab's free faces can set its gap. The melt's height is fixed by an assumed volume for each oxide, which the added thickness mostly repeats.", "note": "This is one small glass. Its step scatters from glass to glass by 0.6 to 1.2 V, depending on the layer, so only the mean of many is a prediction. A state's shares are as the DFT code divides it among the atoms, and another division would give other shares.", "zero_of_the_shifts": "The blank only adds HfO₂ to HfO₂, which should shift nothing, yet its vacuum step lies 0.26 ± 0.05 V from that of the stack with no layer, for an unknown cause. So the zero of these shifts is unsure by about that much, and those from the blank were mostly more negative than the measured ones.", "threshold_shift_of_all_cells_V": {"mean": -1.08, "standard_error": 0.088, "cells": 127, "mean_from_the_stack_with_no_layer": -0.823}, "r2SCAN": {"vacuum_step_hafnia_less_silica_eV": -0.421, "slab_gap_eV": 4.336, "highest_filled_state_shares": {"O": 0.95, "Si": 0.03, "Hf": 0.01, "Sr": 0.01, "Ba": 0.0}, "lowest_empty_state_shares": {"O": 0.57, "Si": 0.11, "Hf": 0.23, "Sr": 0.07, "Ba": 0.02}, "threshold_shift_V": -1.37, "largest_force_left_eV_per_angstrom": 0.1, "dopants": {"Ba": {"effective_coordination_number": 5.86, "oxygen_bond_angstrom": 2.73, "share_of_its_oxygens_on_Si": 0.58, "share_of_its_oxygens_on_Hf": 0.67}, "Sr": {"effective_coordination_number": 5.73, "oxygen_bond_angstrom": 2.556, "share_of_its_oxygens_on_Si": 0.59, "share_of_its_oxygens_on_Hf": 0.47}}, "Si_O_Si_bridges": 41, "oxygens_on_one_Si": 15, "O_O_bonds": 0}, "structure_from_the_learned_potentials": {"cell_angstrom": [10.5, 10.5, 29.0], "elements": "O O Si O Si O Si O O O O Si O Si O O Si O O O O O O Si O O O O Si O O O Si Si Si O O Si O O Si O Si O O Si Si O O Si O Si Si O Si Si O O O O O O O O O O O Si O O Si Si Hf O O Hf O Hf Hf O O O O O O Hf O Hf O O O O O Hf Hf O Hf Hf O O Hf Hf O O Hf Hf Hf O O Hf O Hf O O O O O O Hf Hf O O O Hf O Hf O O O O O O O O O O O O Hf O O O Hf Hf O Sr O Sr Ba Sr Sr O Ba Sr O O O O Sr O", "tags": "1110001100010010101011111100111101111010010011000101000010111001101101012222221122122222112122221221112112112121112222121212112111211111211211211111111111111111", "positions_angstrom": [[8.273, 1.623, 12.66], [2.961, 5.644, 9.954], [1.478, 5.949, 10.645], [10.055, 2.446, 8.971], [4.059, 4.326, 6.021], [10.076, 6.903, 7.812], [5.493, 8.208, 13.372], [5.679, 1.482, 12.299], [9.13, 8.247, 5.934], [6.52, 6.773, 7.776], [8.006, 0.011, 5.866], [4.823, 9.251, 10.529], [5.602, 4.932, 5.955], [1.937, 6.441, 5.713], [1.162, 7.389, 9.79], [5.473, 0.71, 6.603], [8.169, 7.914, 11.65], [7.048, 4.171, 8.008], [9.31, 6.906, 12.022], [9.766, 10.467, 7.719], [9.057, 0.538, 10.292], [5.348, 7.962, 9.703], [3.397, 9.823, 9.918], [3.01, 0.916, 9.466], [6.75, 2.475, 10.094], [8.449, 7.028, 15.951], [3.003, 5.303, 5.175], [2.064, 6.485, 7.338], [9.061, 0.422, 11.924], [7.088, 5.014, 10.637], [2.271, 3.262, 9.334], [6.722, 7.581, 12.423], [3.913, 1.186, 6.447], [9.855, 6.854, 16.669], [6.538, 3.999, 9.555], [8.278, 3.784, 14.088], [1.809, 6.456, 12.125], [9.46, 9.825, 6.229], [4.903, 4.186, 9.619], [7.665, 1.368, 8.06], [1.809, 9.397, 5.97], [7.909, 7.954, 9.996], [6.841, 5.403, 6.952], [6.835, 9.361, 7.979], [8.514, 9.43, 12.221], [0.854, 2.787, 10.021], [6.793, 7.977, 8.834], [0.389, 10.054, 5.445], [3.007, 0.001, 5.738], [5.702, 1.435, 10.721], [3.948, 2.685, 5.729], [3.4, 4.362, 9.065], [1.074, 7.456, 8.173], [0.328, 6.162, 5.408], [9.141, 1.09, 8.735], [9.542, 6.713, 6.286], [2.666, 1.062, 12.618], [3.537, 4.511, 7.501], [4.681, 6.918, 13.916], [5.978, 10.369, 10.355], [0.495, 4.701, 10.286], [3.166, 1.264, 7.893], [1.465, 8.93, 7.533], [0.649, 2.739, 11.714], [4.487, 8.831, 12.089], [2.218, 7.992, 5.208], [0.114, 0.393, 12.577], [7.878, 2.232, 14.228], [8.254, 5.712, 6.172], [1.5, 1.108, 9.994], [6.946, 0.243, 7.109], [1.18, 1.664, 12.872], [9.79, 8.771, 23.388], [2.787, 2.274, 21.819], [8.036, 4.678, 23.815], [8.039, 0.864, 22.299], [9.785, 2.276, 21.816], [4.538, 0.864, 22.303], [4.271, 4.852, 18.141], [9.58, 9.898, 18.581], [2.787, 7.521, 21.803], [1.039, 9.916, 23.82], [4.415, 6.418, 20.161], [8.042, 9.92, 23.82], [9.789, 4.994, 22.0], [6.289, 8.772, 23.392], [6.287, 10.248, 22.01], [1.04, 6.109, 22.283], [2.606, 6.03, 18.085], [0.878, 8.599, 19.708], [4.535, 9.919, 23.825], [0.277, 5.498, 16.495], [9.794, 7.522, 21.8], [2.789, 3.527, 23.401], [6.288, 3.53, 23.396], [8.036, 2.234, 23.772], [3.072, 2.147, 19.612], [9.787, 3.528, 23.398], [9.79, 10.248, 22.004], [4.638, 0.859, 20.184], [2.572, 7.412, 19.598], [2.058, 1.62, 16.219], [4.54, 2.232, 23.776], [6.299, 3.547, 17.6], [6.203, 7.256, 19.589], [1.039, 0.863, 22.298], [0.636, 4.895, 18.5], [2.016, 3.473, 18.447], [1.038, 7.473, 23.758], [9.432, 8.06, 19.793], [1.039, 4.672, 23.816], [4.277, 2.12, 13.462], [1.187, 1.151, 20.162], [6.22, 2.347, 14.719], [6.289, 4.995, 21.995], [8.041, 7.479, 23.754], [6.284, 2.274, 21.816], [2.79, 4.992, 22.002], [0.946, 9.562, 17.699], [8.039, 6.112, 22.281], [9.707, 6.726, 18.314], [4.54, 4.676, 23.816], [7.987, 1.16, 20.041], [2.788, 8.77, 23.39], [3.576, 1.448, 17.727], [9.938, 1.462, 19.283], [1.034, 2.229, 23.773], [4.444, 3.598, 19.652], [7.96, 6.287, 20.188], [6.262, 0.505, 17.456], [6.29, 7.525, 21.802], [2.726, 8.754, 18.13], [1.078, 6.005, 20.155], [1.985, 10.227, 15.996], [0.578, 1.173, 17.557], [3.91, 1.351, 15.262], [4.542, 7.478, 23.754], [9.745, 3.445, 18.937], [5.345, 2.176, 16.629], [2.788, 10.246, 22.007], [5.796, 6.17, 17.936], [5.252, 8.864, 18.889], [4.539, 6.111, 22.281], [6.306, 10.486, 19.4], [4.021, 3.947, 16.358], [1.674, 9.036, 11.75], [1.265, 2.308, 14.377], [4.877, 5.741, 11.669], [6.699, 5.304, 15.462], [7.217, 3.691, 19.801], [4.316, 9.447, 16.545], [5.923, 9.187, 14.546], [2.421, 5.453, 14.611], [8.074, 9.588, 15.875], [7.578, 8.869, 19.792], [8.558, 1.23, 15.246], [0.149, 8.262, 16.409], [3.974, 3.981, 13.144], [9.081, 4.539, 11.946], [4.199, 1.736, 10.199]]}, "structure_after_r2SCAN": {"cell_angstrom": [10.5, 10.5, 29.0], "elements": "O O Si O Si O Si O O O O Si O Si O O Si O O O O O O Si O O O O Si O O O Si Si Si O O Si O O Si O Si O O Si Si O O Si O Si Si O Si Si O O O O O O O O O O O Si O O Si Si Hf O O Hf O Hf Hf O O O O O O Hf O Hf O O O O O Hf Hf O Hf Hf O O Hf Hf O O Hf Hf Hf O O Hf O Hf O O O O O O Hf Hf O O O Hf O Hf O O O O O O O O O O O O Hf O O O Hf Hf O Sr O Sr Ba Sr Sr O Ba Sr O O O O Sr O", "tags": "1110001100010010101011111100111101111010010011000101000010111001101101012222221122122222112122221221112112112121112222121212112111211111211211211111111111111111", "positions_angstrom": [[8.184, 1.651, 12.564], [2.94, 5.652, 9.929], [1.449, 5.95, 10.605], [10.055, 2.446, 8.971], [4.059, 4.326, 6.021], [10.076, 6.903, 7.812], [5.366, 8.212, 13.246], [5.634, 1.296, 12.245], [9.13, 8.247, 5.934], [6.52, 6.773, 7.776], [8.006, 0.011, 5.866], [4.74, 9.23, 10.413], [5.602, 4.932, 5.955], [1.937, 6.441, 5.713], [1.152, 7.402, 9.784], [5.473, 0.71, 6.603], [8.09, 7.93, 11.654], [7.048, 4.171, 8.008], [9.273, 6.978, 12.037], [9.766, 10.467, 7.719], [9.002, 0.501, 10.257], [5.31, 7.934, 9.634], [3.313, 9.804, 9.835], [2.957, 0.908, 9.454], [6.691, 2.447, 10.074], [8.108, 6.881, 15.45], [3.003, 5.303, 5.175], [2.064, 6.485, 7.338], [8.954, 0.418, 11.882], [7.076, 4.987, 10.632], [2.258, 3.271, 9.319], [6.618, 7.552, 12.352], [3.913, 1.186, 6.447], [9.521, 6.635, 16.119], [6.521, 3.978, 9.549], [8.119, 3.783, 13.978], [1.728, 6.424, 12.098], [9.46, 9.825, 6.229], [4.889, 4.18, 9.601], [7.665, 1.368, 8.06], [1.809, 9.397, 5.97], [7.89, 7.951, 9.998], [6.841, 5.403, 6.952], [6.835, 9.361, 7.979], [8.339, 9.462, 12.218], [0.83, 2.809, 9.982], [6.793, 7.977, 8.834], [0.389, 10.054, 5.445], [3.007, 0.001, 5.738], [5.656, 1.378, 10.671], [3.948, 2.685, 5.729], [3.387, 4.361, 9.06], [1.074, 7.456, 8.173], [0.328, 6.162, 5.408], [9.141, 1.09, 8.735], [9.542, 6.713, 6.286], [2.524, 1.028, 12.488], [3.537, 4.511, 7.501], [4.52, 6.954, 13.803], [5.898, 10.34, 10.208], [0.472, 4.713, 10.216], [3.166, 1.264, 7.893], [1.465, 8.93, 7.533], [0.55, 2.754, 11.638], [4.387, 8.812, 11.962], [2.218, 7.992, 5.208], [-0.0, 0.379, 12.519], [7.732, 2.234, 14.114], [8.254, 5.712, 6.172], [1.447, 1.129, 9.945], [6.946, 0.243, 7.109], [1.059, 1.654, 12.76], [9.373, 8.573, 22.912], [2.37, 2.076, 21.343], [7.618, 4.48, 23.338], [7.622, 0.665, 21.823], [9.368, 2.078, 21.34], [4.12, 0.665, 21.826], [4.036, 4.68, 17.808], [9.224, 9.575, 17.993], [2.37, 7.323, 21.327], [0.621, 9.717, 23.344], [4.037, 6.194, 19.656], [7.624, 9.722, 23.344], [9.372, 4.796, 21.524], [5.872, 8.574, 22.916], [5.87, 10.05, 21.534], [0.623, 5.911, 21.806], [2.212, 5.63, 17.633], [0.546, 8.381, 19.197], [4.118, 9.721, 23.349], [-0.101, 5.246, 15.958], [9.376, 7.324, 21.324], [2.372, 3.329, 22.925], [5.871, 3.332, 22.92], [7.619, 2.036, 23.296], [2.641, 1.934, 19.19], [9.37, 3.33, 22.922], [9.373, 10.05, 21.528], [4.211, 0.696, 19.753], [2.16, 7.107, 19.103], [1.819, 1.571, 16.01], [4.123, 2.034, 23.3], [5.846, 3.423, 17.507], [5.833, 7.111, 19.141], [0.622, 0.664, 21.822], [0.269, 4.623, 17.936], [1.517, 3.028, 17.704], [0.621, 7.275, 23.282], [9.084, 7.827, 19.274], [0.622, 4.474, 23.34], [4.174, 2.081, 13.256], [0.756, 0.942, 19.691], [6.058, 2.353, 14.544], [5.871, 4.797, 21.518], [7.624, 7.281, 23.278], [5.867, 2.076, 21.34], [2.373, 4.794, 21.526], [0.668, 9.266, 17.124], [7.622, 5.914, 21.804], [9.394, 6.512, 17.77], [4.123, 4.478, 23.34], [7.65, 0.92, 19.588], [2.371, 8.572, 22.914], [3.345, 1.217, 17.398], [9.569, 1.17, 18.705], [0.617, 2.031, 23.297], [3.793, 3.486, 19.344], [7.589, 6.089, 19.697], [5.992, 0.341, 17.137], [5.873, 7.327, 21.326], [2.373, 8.274, 17.513], [0.644, 5.738, 19.644], [1.785, 10.11, 15.615], [0.219, 0.841, 17.063], [3.706, 1.268, 14.986], [4.125, 7.28, 23.278], [9.382, 3.179, 18.419], [5.096, 2.016, 16.365], [2.371, 10.048, 21.531], [5.431, 6.126, 17.442], [4.815, 8.726, 18.578], [4.122, 5.913, 21.805], [5.922, 10.305, 19.055], [3.754, 3.748, 16.034], [1.629, 8.997, 11.857], [1.103, 2.372, 14.212], [4.837, 5.755, 11.583], [6.307, 5.194, 15.113], [7.118, 3.483, 19.487], [4.048, 9.313, 16.21], [5.767, 9.247, 14.363], [2.227, 5.317, 14.495], [7.887, 9.504, 15.608], [7.231, 8.668, 19.302], [8.351, 1.228, 15.158], [-0.103, 7.987, 15.804], [3.948, 3.96, 12.945], [9.076, 4.6, 11.953], [4.134, 1.724, 10.222]]}, "run_times": ["melt and quench of 2 cells with the learned potential PET-MAD, 64 runs (160 atoms): 2,636 to 7,212 s each on 4 vCPUs (AMD EPYC, Intel Xeon).", "r²SCAN relaxation, 127 runs (160 atoms): 93 to 1,221 s each on 16 vCPUs (AMD EPYC, Intel Xeon).", "HSE06 single point, 4 runs (160 atoms): 686 to 1,504 s each on 16 vCPUs (AMD EPYC, Intel Xeon)."]}